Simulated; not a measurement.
{"formula": "Pb2O(OH)I", "space_group": "C2/m", "property": "refractive index and optical absorption", "method": {"name": "r²SCAN+rVV10 by independent particles, moved to HSE06's gap, without excitons, local fields, phonons or spin–orbit coupling", "program": "dft", "known_error": "In our tests on 54 crystals with direct gaps over 1.2 eV, it missed the refractive index measured below the gap by 3% on average, while Abbe numbers were about a quarter too high, and absorption near the edge was often only half the measured."}, "notes": ["Local fields would lower the index and the absorption most for light polarised perpendicular to its chains. If p, d or f levels of Pb and I form a band edge, spin–orbit coupling mixes them, which can brighten a weak or forbidden transition, though not one that parity forbids, and can shrink the spread between polarisations.", "The onsets share the error of HSE06's gap. In our tests on ten halides of Tl or Pb, HSE06 without spin–orbit coupling missed the measured gap by 0.3 eV on average, either way.", "In our tests on five halides of Tl or Pb, HSE06's gap with the coupling was 0.4 to 1.0 eV narrower than the measured one.", "Coordinates of k are in the reciprocal axes of the conventional cell.", "The remaining notes are on the crystal's structure and ground state.", "The gap in r²SCAN+rVV10 is typically 20 to 30% too narrow, by our tests.", "With spin–orbit coupling a gap in r²SCAN+rVV10 is usually too narrow, so it needn't be nearer the real one than the gap without."], "caution": "Some of these results are doubtful; see the notes after them.", "structure": {"cell": {"a": 15.592, "b": 4.112, "c": 9.867, "beta": 109.09}, "sites": [["Pb", "4i", 0.1657, 0, 0.0479], ["Pb", "4i", 0.176, 0, 0.6501], ["O", "4i", 0.2429, 0, 0.3289], ["O", "4i", 0.2482, 0, 0.8898], ["H", "4i", 0.1839, 0, 0.3429], ["I", "4i", 0.0115, 0, 0.2737]], "relaxed_in": "r²SCAN+rVV10", "starting_structure": "a calculated one from the Materials Project"}, "values": {"refractive_index_at_long_wavelengths": 2.15, "electronic_permittivity": 4.6, "refractive_index_at_589_nm": 2.26, "refractive_index_at_589_nm_by_polarisation": {"along b": 2.07, "perpendicular to the ab plane": 2.3, "along a": 2.39}, "birefringence_at_long_wavelengths": 0.261, "birefringence_at_589_nm": 0.327, "abbe_number": 13, "onset_of_direct_absorption_at_1_per_μm_eV": 3.18, "onset_above_band_gap_eV": 0.31, "onset_of_direct_absorption_at_10_per_μm_eV": 3.65, "direct_absorption_at_589_nm_per_μm": 0, "efficiency_of_an_ideal_solar_cell_0.5_μm_thick_by_direct_absorption_percent": 2.9}, "ground_state": {"method": "r²SCAN+rVV10", "program": "dft", "energy_above_hull_meV_per_atom": 116, "magnetic_order": "none"}, "notes_on_the_results": {"notes": ["Every transition is moved up by 0.59 eV, which makes the least direct gap 2.89 eV, as in HSE06. That is also its band gap, to within 0.02 eV.", "The transition across r²SCAN+rVV10's least direct gap, at the zone-boundary point k = (1, 0, −0.5), is weak: its Kane energy 2|p|²/m is 0.07 eV, as a mean over polarisations. The first transition at that point whose mean Kane energy is 1 eV or more lies 1.31 eV higher.", "Some polarisation reaches 1 per μm at 3.16 eV, and at 3.40 eV all of them do, a spread of 0.24 eV. The first polarisation lies at 3° from c and the last at 30° from a, 82° apart.", "Up to 10 eV, the mean ε₂, smoothed, has a peak of 7.3 at 5.8 eV.", "Sunlight (AM1.5G) offers 2.6 mA/cm² above the band gap of 2.87 eV, of which a film 500 nm thick on a mirror, with no reflection at its front, absorbs 1.2. With only the radiative loss of a perfect absorber with that gap, a film's efficiency would be 2.9%.", "Spin–orbit coupling, which is left out, narrows the least direct gap by 0.35 eV, and may move the onsets by as much. The Abbe number would be lower, with the edge so near to blue light. A solar cell's efficiency could be far from this one.", "The remaining notes are on the crystal's structure and ground state.", "Started from a learned potential's guess instead, DFT relaxes the crystal into another form, with space group C2/m and 25.16 Å³ per atom, which is 6 meV per atom lower, and which the energy above the hull doesn't count."]}, "run_times": {"this_property": ["HSE06 single point with band energies (12 atoms, 36 k-points, bands at 5 k-points): 26 s on 16 vCPUs (AMD EPYC).", "r²SCAN+rVV10 single point with independent-particle optics, 2 runs (12 atoms, 60 k-points): 36 s (1 k-point for the optics, 22 empty bands) and 13 min (55 empty bands) on 4 vCPUs (AMD EPYC).", "Together these used 59 vCPU-minutes."]}}